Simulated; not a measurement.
{"step": "AlH3(N(CH3)3)* → AlH2(N(CH3)3)* + H*", "covered_by": "acac*, 5 in the cell, or 2.5 a nm²", "abbreviations": {"acac": "acetylacetonate, C5H7O2"}, "face": "Al₃Sc(111)", "about": "Part of a network of reactions for the thermal atomic layer deposition of Al3Sc on itself. The slab was cut from the crystal at rev-vdW-DF2's lattice (a = 4.094 Å), and is 7.3 Å thick, with its lowest 50% of atoms held and Al and Sc outermost. In rev-vdW-DF2 it had the lowest surface energy of 9 endings of 5 low-index faces that aren't polar, each in its smallest cell, at chemical potentials midway between those of the film's equilibria with its two neighbouring solids. In rev-vdW-DF2's tests of this slab with Cl, CO and an adatom, a finer k-mesh than the energies' moved an energy of adsorption by up to 0.03 eV (2.3%), a wider cell (where the site was the same) by 0.04 eV (2.8%), and more held layers by 0.11 eV (7.6%), where the percentages are of those energies' mean size.", "method": "Plane-wave PAW DFT in our DFT code. rev-vdW-DF2 made the structures and vibrations, from starts that learned potentials proposed, and r²SCAN+rVV10, optB88-vdW and RPBE are single points on those structures. optB88-vdW is close kin to rev-vdW-DF2, so their agreement shows little. RPBE has no dispersion, so it binds large fragments too weakly, to the slab and to each other. A star marks what is adsorbed. Energies are electronic, with no zero-point energy unless they say so. PET-MAD ran with D3 dispersion. The slab is Al84Sc28, with its lowest 56 atoms held, in a cell of 2.03 nm² by 27.5 Å, with a dipole correction. Its k-mesh is 2×2 shifted for structures and 2×2 shifted for energies, which are extrapolated from a Gaussian smearing of 0.2 eV. Each energy had a search for lower electronic states. rev-vdW-DF2's also tested for a magnet, and the other methods have spin only where it found one. In a bond or a structure the slab's atoms are marked (s) and the layer's (l), and z is from the slab's highest atom under the layer alone. Atoms count as bonded within 1.22 times the sum of their covalent radii plus 0.1 Å, and hollows of different stacking aren't told apart. Wavenumbers are with the slab held still, so by the reduced mass the stretch of a bond to one of its atoms is too low, by up to about half where that atom is much the lighter. The layer is held still too, so the stretch of a heavy atom's bond to one of its light atoms can be several times too low. The layer's copies are spectators, and whatever the equation names is added to them. Every structure has that same count, which stay whole on the slab but are arranged anew, and its energy is taken against the layer alone, as its own search arranged it, which needn't be the lowest way. What is added can squeeze the spectators into the rest of a small cell, which can cost more than on a wide face at this coverage. Only a metal atom that is added, bare or in a complex, may bond to spectators, and not if one of its ligands is their like. Any other bond to one counts as another species, and so as another step. Whether such a layer would form, or last at a process's temperature, isn't tested here. Each reactant and product is at its lowest found, in a cell of its own with the whole layer. But AlH3(N(CH3)3)* was sought by landing the free molecule, so a lower form may lie behind a barrier. A path may pass through such a form, and the values still count from the given one.", "the_layer_alone_in_rev-vdW-DF2": {"copies_by_their_bonds": {"C to 1 Al; O to 1 Al and 1 Sc (×2)": 3, "C to 1 Al; O to 1 Al and 1 Sc; O to 2 Al and 1 Sc": 1, "O to 1 Al and 1 Sc; O to 1 Sc": 1}}, "search": "The learned potential PET-MAD began 18 scans and 40 guesses with the bonds half made, tried tops in 80 further arrangements of the spectators, and refined the lowest. DFT tried 2 of its lowest paths, and a lower one may exist. Moves between sites, of the spectators too, are taken to be faster than the step.", "known_errors": ["Against 15 barriers of small molecules on Ru, Rh, Ir and NiAl, derived from measurements (three are those of functionals that match molecular beams, one of them RPBE), the mean absolute error was 0.41 eV (46% of the mean size) in rev-vdW-DF2, 0.50 (55%) in r²SCAN+rVV10, 0.35 (39%) in optB88-vdW and 0.16 (18%) in RPBE. On average rev-vdW-DF2 put the 7 from the gas 0.56 eV (77%) too low, the 5 splittings on the surface 0.29 eV (31%) too low and the 3 recombinations 0.28 eV (22%) too high. In rev-vdW-DF2, 29 differences between them of over 0.2 eV (0.87 on average) were 58% off, and 86% had the right sign. So rev-vdW-DF2 missed our pass mark (0.2 eV and 25%, with differences under 50% off and 85% right in sign). RPBE met it. Trends between faces are barely tested. No measured case had a halogen, a precursor or a large ligand, or was on Mo or a silicide.", "In all 26 whole reactions that were checked against tabulated enthalpies (of metal halides, carbonyls and RuO₄), all four methods put the way from the gaseous precursor to the film too far uphill, by a mean 1.6 to 1.9 eV a molecule (47% to 57% of the mean size). Their spread doesn't show this error, and how it's shared among the steps is unknown.", "That check is of clean faces. Among spectators only two values were checked, water's binding among O on Ru and CO's barrier to burning among O on Rh (with 0.44 of a layer, against the measured 0.5), and the mean absolute error was 0.18 eV (20% of the mean size) in rev-vdW-DF2, 0.33 (37%) in r²SCAN+rVV10, 0.18 (21%) in optB88-vdW and 0.27 (30%) in RPBE. These are too few for a pass.", "A lower arrangement may exist. A fragment that is no step's reactant has seldom had such a start.", "Of 161 random states and tops on covered faces, a search twice as long from another seed found one lower by over 0.1 eV for 29 (18%), by 1.12 eV at most, and only a higher one for 25. It found one for 1 of the 2 that had none.", "In 14 random cases with no spin in the narrower cells, VASP's r²SCAN+rVV10 gave the saddles' heights over their two ends within 0.008 eV of this program's on average (1.0% of their mean size), and 0.04 eV at worst."], "outcome": "In DFT a rough band between a minimum of the reactants and one of the products showed no saddle above both, so the top is the highest minimum on it.", "entrance": "PET-MAD pressed the molecule through the layer onto the slab and lifted it off in several ways, and DFT relaxed only the highest point of the lowest one or two, with the height of its centre held and springs that keep its bonds from stretching far, which can raise it. A point whose layer then moved by over 0.8 Å is passed over, so the easiest way in may be lower. It lay 2.8 Å from the slab, and at -0.27 eV against the free molecule in rev-vdW-DF2. So no clear barrier over the gas was seen, but the potential may hide one further in. The layer moved by up to 0.7 Å in that relaxation, so a point further in may lie higher.", "in_rev-vdW-DF2": {"apart": {"AlH3(N(CH3)3)*": "Al to 2 Al and 1 Sc; H to 1 Sc; H to 1 Al (×2)", "H*": "H to 2 Al and 1 Sc"}, "along_the_path": {"before": {"eV_against_the_top_on_the_structures_mesh": 0.0, "parting_Al1–H17_Å": 2.13, "bonded": "Al to 1 Al and 1 Sc; H to 1 Sc; H to 1 Al and 1 Sc"}, "top": {"eV_against_the_top_on_the_structures_mesh": 0.0, "parting_Al1–H17_Å": 2.13, "bonded": "Al to 1 Al and 1 Sc; H to 1 Sc; H to 1 Al and 1 Sc"}, "after": {"eV_against_the_top_on_the_structures_mesh": 0.0, "parting_Al1–H17_Å": 2.18, "bonded": "Al to 1 Al and 1 Sc; H to 1 Sc; H to 1 Al and 1 Sc"}}, "at_the_top": {"bonds_to_the_slab_Å": {"Al1–Al(s)": [2.7], "Al1–Sc(s)": [2.76], "H15–Sc(s)": [2.06], "H17–Al(s)": [1.73], "H17–Sc(s)": [1.95]}, "own_bonds_Å": {"Al1–N6": 2.11, "C2–N6": 1.48, "N6–C7": 1.48, "N6–C11": 1.48, "Al1–H15": 1.69, "Al1–H16": 1.6}, "bader_charge_e": -0.76, "bader_charges_e": {"Al1": 1.51, "C2": 0.28, "N6": -1.11, "C7": 0.28, "C11": 0.29}, "work_function_eV": {"the_layer_alone": 3.25, "with_it": 2.83}, "wavenumbers_cm-1": "56 74 96 107 140 164 238 252 271 300 307 321 404 409 424 473 488 597 731 812 986 991 1033 1053 1081 1092 1148 1210 1227 1232 1368 1386 1391 1416 1421 1428 1431 1442 1449 1456 1466 1821 2909 2918 2923 2989 3003 3013 3031 3044 3048", "to_the_nearest_spectators_Å": ["H15–H(l) 2.12", "H8–C(l) 2.59", "Al1–H(l) 3.09"], "structure_Å": "Al1 0.00 0.00 1.99; C2 -0.30 -2.37 3.73; H3 0.77 -2.23 3.91; H4 -0.44 -2.97 2.81; H5 -0.76 -2.91 4.58; N6 -0.95 -1.05 3.56; C7 -2.39 -1.22 3.31; H8 -2.53 -1.78 2.37; H9 -2.86 -1.76 4.14; H10 -2.86 -0.23 3.18; C11 -0.77 -0.25 4.79; H12 -1.27 -0.75 5.64; H13 0.30 -0.13 5.00; H14 -1.21 0.75 4.65; H15 -1.36 0.96 1.70; H16 1.17 0.49 2.96; H17 0.38 1.71 0.77; Sc(s) -1.08 1.03 -0.34; Al(s) 1.13 -0.89 -0.30; Al(s) 1.63 1.98 -0.40; H(l) -2.92 2.07 2.62; C(l) -4.22 -3.73 2.52; H(l) 2.58 -1.57 2.63"}}, "notes": ["On the clean face's lowest proposed path DFT found no saddle, as it only falls towards the products, so there is no top to compare.", "Some of the clean face's values are from a cell of another width.", "Where a top lies below the reactants or the products, the barrier is only the rise to the higher of those.", "In RPBE the reactant lies above the free molecule at this structure, so barriers and rates from that state mean little there."], "doubts": ["Some of these results are doubtful; see the notes after them."], "notes_on_the_results": {"doubts": ["On PET-MAD 12 of 56 starts of AlH3(N(CH3)3)* broke up, so it may split where it reaches the slab, as most of those starts put it in a ready hole in the layer. Its state is only the lowest that stayed whole.", "In rev-vdW-DF2 2 of 5 starts of AlH3(N(CH3)3)* on the clean face didn't stay as they were. The lowest of those became AlH2(N(CH3)3)* + H*, 0.21 eV below the given state, which may be short-lived.", "On PET-MAD 14 of 112 starts of AlH3(N(CH3)3)* on the clean face broke up, so it may split as it lands. Its state is only the lowest that stayed whole.", "Another path has a saddle in rev-vdW-DF2, at +0.68 eV from this top."]}, "run_times": ["a search for a fragment's layers with the learned potential PET-MAD (252 atoms): 11,792 s on 16 vCPUs (AMD EPYC).", "anneals by molecular dynamics, and relaxations with a learned potential, and not DFT (182 atoms): 120 s on one shared H100.", "relaxations with a learned potential, and not DFT (182 atoms): 3 s on one shared H100.", "rev-vdW-DF2 relaxation of a slab in our DFT code, 4 runs (182 atoms): 227 to 508 s each on 16 vCPUs (AMD EPYC).", "rev-vdW-DF2 single point on a slab in our DFT code, with a search for lower electronic states, 3 runs (182 to 199 atoms): 51 to 1,155 s each on 16 vCPUs (AMD EPYC, Intel Xeon).", "a search for a fragment's poses with the learned potential PET-MAD (129 atoms): 1,600 s on 16 vCPUs (AMD EPYC).", "a search for a step's saddles with the learned potential PET-MAD, 2 runs (129 to 199 atoms): 1,903 to 1,965 s each on 16 vCPUs (Intel Xeon).", "a search for a fragment's poses among spectators with the learned potential PET-MAD (199 atoms): 3,754 s on 16 vCPUs (Intel Xeon).", "rev-vdW-DF2 search for a saddle and its ends in our DFT code, with the learned potential PET-MAD choosing the steps (199 atoms): 2,050 s on 16 vCPUs (AMD EPYC).", "r²SCAN+rVV10 single point on a slab in our DFT code, with a search for lower electronic states, 2 runs (182 to 199 atoms): 183 to 325 s each on 16 vCPUs (AMD EPYC, Intel Xeon).", "optB88-vdW single point on a slab in our DFT code, with a search for lower electronic states, 2 runs (182 to 199 atoms): 60 to 94 s each on 16 vCPUs (AMD EPYC).", "RPBE single point on a slab in our DFT code, with a search for lower electronic states, 2 runs (182 to 199 atoms): 38 to 47 s each on 16 vCPUs (AMD EPYC).", "rev-vdW-DF2 force constants of an adsorbate by finite differences in our DFT code, 3 runs (199 atoms): 1,120 to 3,089 s each on 16 vCPUs (AMD EPYC, Intel Xeon)."]}